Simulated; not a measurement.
{"series": "Capture at the levels of Mo_In–O_i in bixbyite In₂O₃", "what_changes": "the charge", "about": "These values are gathered from the members' own records, and the series may have further members that aren't given here. A pair of members is compared in the methods that have both. The methods disagree on it if two put it in opposite orders, each by more than any stated margin, and it's otherwise too close to tell if one is within that margin. Signs are counted likewise. A percentage is null where the mean size is within the margin. Agreement between methods doesn't show that they're right.", "quantities": [{"quantity": "the level above the valence band, in eV", "methods_and_checks": ["DFT, in supercells of 120 to 224 sites, with the screened hybrid HSE06, r²SCAN with 1/ε∞ of exact exchange (DD-r²SCAN), the middle-range hybrid HISS and plain r²SCAN. Each has its own band edges and its own curves, along the line between the two charges' minima. A small v is a vacancy. HSE06's levels passed their lab check, missing 55 measured ones, mostly in Si, Ge and GaN, by 0.13 eV on average (10% of the gap), while HISS's and r²SCAN's failed it. HSE06's differences within a host missed by 0.14 eV, nearly their own mean size, its only three in oxides were about 0.4 eV too shallow, and no gate oxide or silicon nitride was checked."], "members": [{"member": "(+3/+2)", "note": "It lies on site 2 of In's 2 kinds (6 O at a mean 2.19 Å in the crystal). +2 is never the stable charge.", "HSE06": 1.45, "DD-r²SCAN": 1.76, "HISS": 1.64, "r²SCAN": 0.93}, {"member": "(+2/+1)", "note": "It lies on site 2 of In's 2 kinds (6 O at a mean 2.19 Å in the crystal). +2 is never the stable charge. Its own record has further notes.", "DD-r²SCAN": 1.3, "HISS": 1.21, "r²SCAN": 0.21}, {"member": "(+1/0)", "note": "It lies on site 2 of In's 2 kinds (6 O at a mean 2.19 Å in the crystal). It's outside the gap in r²SCAN.", "HSE06": 2.32, "DD-r²SCAN": 2.65, "HISS": 2.51, "r²SCAN": 1.81}]}, {"quantity": "the mean of the two charges' relaxation energies, in eV", "methods_and_checks": ["DFT, in supercells of 120 to 224 sites, with the screened hybrid HSE06, r²SCAN with 1/ε∞ of exact exchange (DD-r²SCAN), the middle-range hybrid HISS and plain r²SCAN. Each has its own band edges and its own curves, along the line between the two charges' minima. A small v is a vacancy. These missed their lab check: 20 in HSE06, mostly in GaN, were too large by 0.17 eV on average (53% of their mean), as an offset and not a factor, though changes within a host were good to 28%."], "members": [{"member": "(+3/+2)", "note": "It lies on site 2 of In's 2 kinds (6 O at a mean 2.19 Å in the crystal). +2 is never the stable charge. r²SCAN's rests on an extended curve.", "HSE06": 0.94, "DD-r²SCAN": 0.99, "HISS": 1.06, "r²SCAN": 0.79}, {"member": "(+2/+1)", "note": "It lies on site 2 of In's 2 kinds (6 O at a mean 2.19 Å in the crystal). +2 is never the stable charge. Its own record has further notes. HSE06's and r²SCAN's rest on an extended curve.", "HSE06": 1.66, "DD-r²SCAN": 1.71, "HISS": 1.84, "r²SCAN": 1.34}, {"member": "(+1/0)", "note": "It lies on site 2 of In's 2 kinds (6 O at a mean 2.19 Å in the crystal). r²SCAN's rests on an extended curve.", "HSE06": 0.83, "DD-r²SCAN": 0.88, "HISS": 0.97, "r²SCAN": 0.68}], "agreement": {"margin": 0.03, "all methods": {"on_each_member's_sign": {"disagree": 0}, "on_each_pair's_order": {"disagree": 0}}, "DD-r²SCAN against HSE06": {"on_each_member's_sign": {"disagree": 0}, "on_each_pair's_order": {"disagree": 0}, "mean_difference": 0.05, "mean_absolute_difference_as_percent_of_the_mean_size": 4.4, "mean_absolute_difference_in_changes_between_members_as_percent_of_their_mean_size": 0.0}, "HISS against HSE06": {"on_each_member's_sign": {"disagree": 0}, "on_each_pair's_order": {"disagree": 0}, "mean_difference": 0.147, "mean_absolute_difference_as_percent_of_the_mean_size": 12.8, "mean_absolute_difference_in_changes_between_members_as_percent_of_their_mean_size": 7.2}, "r²SCAN against HSE06": {"on_each_member's_sign": {"disagree": 0}, "on_each_pair's_order": {"disagree": 0}, "mean_difference": -0.207, "mean_absolute_difference_as_percent_of_the_mean_size": 18.1, "mean_absolute_difference_in_changes_between_members_as_percent_of_their_mean_size": 20.5}}}, {"quantity": "the classical barrier to capturing an electron, in eV, where the level is in the gap and the curves give one under 2.5", "methods_and_checks": ["DFT, in supercells of 120 to 224 sites, with the screened hybrid HSE06, r²SCAN with 1/ε∞ of exact exchange (DD-r²SCAN), the middle-range hybrid HISS and plain r²SCAN. Each has its own band edges and its own curves, along the line between the two charges' minima. A small v is a vacancy. These missed their lab check: half of 16 in HSE06 were 0.12 to 2.3 eV where the measured activation energy is under 0.09, so a high one doesn't show that the real capture is slow."], "members": [{"member": "(+3/+2)", "note": "It lies on site 2 of In's 2 kinds (6 O at a mean 2.19 Å in the crystal). +2 is never the stable charge. HSE06's and r²SCAN's rest on an extended curve.", "HSE06": 0.01, "r²SCAN": 0.0}, {"member": "(+2/+1)", "note": "It lies on site 2 of In's 2 kinds (6 O at a mean 2.19 Å in the crystal). +2 is never the stable charge. Its own record has further notes.", "HSE06": 0.0, "DD-r²SCAN": 0.02, "HISS": 0.02, "r²SCAN": 0.0}, {"member": "(+1/0)", "note": "It lies on site 2 of In's 2 kinds (6 O at a mean 2.19 Å in the crystal).", "HSE06": 0.09, "DD-r²SCAN": 0.0, "HISS": 0.0}]}, {"quantity": "the classical barrier to capturing a hole, in eV, where the level is in the gap and the curves give one under 2.5", "methods_and_checks": ["DFT, in supercells of 120 to 224 sites, with the screened hybrid HSE06, r²SCAN with 1/ε∞ of exact exchange (DD-r²SCAN), the middle-range hybrid HISS and plain r²SCAN. Each has its own band edges and its own curves, along the line between the two charges' minima. A small v is a vacancy. These missed their lab check: half of 16 in HSE06 were 0.12 to 2.3 eV where the measured activation energy is under 0.09, so a high one doesn't show that the real capture is slow."], "members": [{"member": "(+3/+2)", "note": "It lies on site 2 of In's 2 kinds (6 O at a mean 2.19 Å in the crystal). +2 is never the stable charge.", "r²SCAN": 0.01}, {"member": "(+2/+1)", "note": "It lies on site 2 of In's 2 kinds (6 O at a mean 2.19 Å in the crystal). +2 is never the stable charge. Its own record has further notes. DD-r²SCAN's, HISS's and r²SCAN's rest on an extended curve.", "DD-r²SCAN": 0.04}, {"member": "(+1/0)", "note": "It lies on site 2 of In's 2 kinds (6 O at a mean 2.19 Å in the crystal)."}]}]}